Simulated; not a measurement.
{"formula": "Ag5Au6Sb", "space_group": "Immm", "property": "electric field gradients and quadrupole couplings", "method": {"name": "r²SCAN", "program": "dft", "known_error": "These runs use's own PAW data, which differ from the ground state's."}, "notes": ["The gradients are for atoms at rest. Vzz is the tensor's principal value of largest size. A coupling is the size of eQVzz/h, for the isotope's tabulated quadrupole moment Q (Stone, IAEA, INDC(NDS)-0833, 2021). A site's number counts its element's sites in the structure's order.", "Spin–orbit coupling is left out, which can move the gradients at and beside Au and Sb. In our tests it moved some heavy elements' by next to nothing, and Bi's in Bi₂Se₃ by over half."], "caution": "Some of these results are doubtful; see the notes after them.", "values": {"sites": {"Ag1": {"Vzz_1e21_V_per_m2": 0.99, "asymmetry": 0.24}, "Ag2": {"Vzz_1e21_V_per_m2": -2.78, "asymmetry": 0.42}, "Ag3": {"Vzz_1e21_V_per_m2": -1.59, "asymmetry": 0.77}, "Au1": {"Vzz_1e21_V_per_m2": 4.03, "asymmetry": 0.86, "Vzz_axis": "along b", "isotope": "197Au", "quadrupole_coupling_size_MHz": 53.3, "highest_NQR_line_MHz": 29.8}, "Au2": {"Vzz_1e21_V_per_m2": 4.97, "asymmetry": 0.46, "Vzz_axis": "along b", "isotope": "197Au", "quadrupole_coupling_size_MHz": 65.8, "highest_NQR_line_MHz": 34.1}, "Sb": {"Vzz_1e21_V_per_m2": 7.63, "asymmetry": 0.4, "isotope": "121Sb", "quadrupole_coupling_size_MHz": 100, "highest_NQR_line_MHz": 29.2}}}, "structure": {"cell": {"a": 4.179, "b": 8.263, "c": 12.535}, "sites": [["Ag", "2a", 0, 0, 0], ["Ag", "4i", 0, 0, 0.3267], ["Ag", "4j", 0.5, 0, 0.1646], ["Au", "4h", 0, 0.2559, 0.5], ["Au", "8l", 0, 0.2474, 0.1688], ["Sb", "2d", 0.5, 0, 0.5]], "relaxed_in": "r²SCAN", "starting_structure": "a calculated one from the Alexandria database"}, "ground_state": {"method": "r²SCAN", "program": "dft", "energy_above_hull_meV_per_atom": 47, "magnetic_order": "none"}, "notes_on_the_results": {"notes": ["By Löwdin's projections in the DFT code, Au1's d orbitals hold 9.77 electrons, and dxy + dx²−y² − (dxz + dyz)/2 − dz² is +0.01, with z along the axis of Vzz; Au2's d orbitals hold 9.78 electrons, and dxy + dx²−y² − (dxz + dyz)/2 − dz² is 0.00, with z along the axis of Vzz. These counts move charge from anions to cations, so they compare only between sites with like neighbours, and to about 0.03 electron. A positive imbalance makes Vzz more positive, but uneven p orbitals, which aren't counted, often outweigh it.", "The gradient at Au1 and Au2 is less sure than the known error says. Those of linear gold(I) were 11 to 38% too small, and those of square-planar gold(III) up to 1.9 mm/s off, most of all where the measured one is near zero.", "At Ag1, Ag2, Ag3 and Sb, a coarser mesh of k-points may change the gradient by up to a quarter, or by 0.04 × 10²¹ V/m² where it is small.", "Where the asymmetry is near 1, Vzz's sign and axis say little."]}, "run_times": {"this_property": ["r²SCAN single point with electric field gradients (12 atoms, 864 k-points): 88 s on 4 vCPUs (Intel Xeon).", "r²SCAN single point with electric field gradients on a coarser k-mesh as a check (12 atoms, 400 k-points): 46 s on 4 vCPUs (Intel Xeon).", "r²SCAN single point (12 atoms, 400 k-points): 2.5 min on 4 vCPUs (Intel Xeon).", "Together these used 19 vCPU-minutes."]}}